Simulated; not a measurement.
{"formula": "Al4(P2S6)3", "space_group": "C2", "property": "electric field gradients and quadrupole couplings", "method": {"name": "r²SCAN+rVV10", "program": "dft", "known_error": "In our tests on 74 crystals, 83 quadrupole couplings of various elements lay typically 10% from the measured ones, and within 25% four times in five, though small ones can be far off."}, "notes": ["The gradients are for atoms at rest. Vzz is the tensor's principal value of largest size. A coupling is the size of eQVzz/h, for the isotope's tabulated quadrupole moment Q (Stone, IAEA, INDC(NDS)-0833, 2021). A site's number counts its element's sites in the structure's order.", "The remaining notes are on the crystal's structure and ground state.", "The gap in r²SCAN+rVV10 is typically 20 to 30% too narrow, by our tests."], "values": {"sites": {"Al1": {"Vzz_1e21_V_per_m2": -0.84, "asymmetry": 0.08, "Vzz_axis": "at 16° to its shortest bond (to S)", "isotope": "27Al", "quadrupole_coupling_size_MHz": 2.99, "highest_NQR_line_MHz": 0.896}, "Al2": {"Vzz_1e21_V_per_m2": 0.012, "asymmetry": 0.67, "Vzz_axis": "at 47° to its shortest bond (to S)", "isotope": "27Al", "quadrupole_coupling_size_MHz": 0.043, "highest_NQR_line_MHz": 0.012}, "Al3": {"Vzz_1e21_V_per_m2": -0.8, "asymmetry": 0.24, "Vzz_axis": "at 16° to its shortest bond (to S)", "isotope": "27Al", "quadrupole_coupling_size_MHz": 2.85, "highest_NQR_line_MHz": 0.846}, "P1": {"Vzz_1e21_V_per_m2": 2.61, "asymmetry": 0.1}, "P2": {"Vzz_1e21_V_per_m2": 2.6, "asymmetry": 0.21}, "P3": {"Vzz_1e21_V_per_m2": 2.68, "asymmetry": 0.14}, "S1": {"Vzz_1e21_V_per_m2": 18.8, "asymmetry": 0.63, "isotope": "33S", "quadrupole_coupling_size_MHz": 31.6, "highest_NQR_line_MHz": 16.8}, "S2": {"Vzz_1e21_V_per_m2": 18.5, "asymmetry": 0.51, "isotope": "33S", "quadrupole_coupling_size_MHz": 31.0, "highest_NQR_line_MHz": 16.2}, "S3": {"Vzz_1e21_V_per_m2": 15.7, "asymmetry": 0.23, "isotope": "33S", "quadrupole_coupling_size_MHz": 26.4, "highest_NQR_line_MHz": 13.3}, "S4": {"Vzz_1e21_V_per_m2": 15.8, "asymmetry": 0.25, "isotope": "33S", "quadrupole_coupling_size_MHz": 26.5, "highest_NQR_line_MHz": 13.4}, "S5": {"Vzz_1e21_V_per_m2": 18.6, "asymmetry": 0.5, "isotope": "33S", "quadrupole_coupling_size_MHz": 31.1, "highest_NQR_line_MHz": 16.2}, "S6": {"Vzz_1e21_V_per_m2": 15.7, "asymmetry": 0.24, "isotope": "33S", "quadrupole_coupling_size_MHz": 26.3, "highest_NQR_line_MHz": 13.3}, "S7": {"Vzz_1e21_V_per_m2": 18.5, "asymmetry": 0.51, "isotope": "33S", "quadrupole_coupling_size_MHz": 31.1, "highest_NQR_line_MHz": 16.2}, "S8": {"Vzz_1e21_V_per_m2": 18.7, "asymmetry": 0.63, "isotope": "33S", "quadrupole_coupling_size_MHz": 31.4, "highest_NQR_line_MHz": 16.7}, "S9": {"Vzz_1e21_V_per_m2": 18.9, "asymmetry": 0.62, "isotope": "33S", "quadrupole_coupling_size_MHz": 31.7, "highest_NQR_line_MHz": 16.9}}}, "structure": {"cell": {"a": 17.579, "b": 10.151, "c": 6.72, "beta": 106.94}, "sites": [["Al", "2a", 0, 0, 0], ["Al", "2a", 0, 0.349, 0], ["Al", "4c", 0.1741, 0.5222, 0.0011], ["P", "4c", 0.015, 0.6827, 0.1686], ["P", "4c", 0.1462, 0.1757, 0.8326], ["P", "4c", 0.1881, 0.1874, 0.1693], ["S", "4c", 0.08, 0.8466, 0.2535], ["S", "4c", 0.0773, 0.0158, 0.7556], ["S", "4c", 0.0784, 0.1773, 0.2327], ["S", "4c", 0.0853, 0.5127, 0.2326], ["S", "4c", 0.087, 0.6712, 0.7556], ["S", "4c", 0.0859, 0.3555, 0.7675], ["S", "4c", 0.246, 0.3584, 0.2469], ["S", "4c", 0.2467, 0.1782, 0.7478], ["S", "4c", 0.2485, 0.5214, 0.7484]], "relaxed_in": "r²SCAN+rVV10", "starting_structure": "a calculated one from the Materials Project"}, "ground_state": {"method": "r²SCAN+rVV10", "program": "dft", "energy_above_hull_meV_per_atom": 0, "magnetic_order": "none"}, "notes_on_the_results": {"notes": ["By Löwdin's projections, Al1's p orbital along the axis of Vzz holds 0.59 electrons, and the two across it 0.56 each on average; Al2's p orbital along the axis of Vzz holds 0.57 electrons, and the two across it 0.57 each on average; Al3's p orbital along the axis of Vzz holds 0.59 electrons, and the two across it 0.56 each on average. These counts move charge from anions to cations, so they compare only between sites with like neighbours, and to about 0.03 electron. So small an imbalance says little about the gradient."]}, "run_times": {"this_property": ["r²SCAN+rVV10 single point with electric field gradients (28 atoms, 60 k-points): 11 s on 16 vCPUs (AMD EPYC).", "r²SCAN+rVV10 single point (28 atoms, 60 k-points): 16 s on 16 vCPUs (AMD EPYC).", "Together these used 7.2 vCPU-minutes."]}}